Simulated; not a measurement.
{"formula": "C24H8", "space_group": "Cmc2_1", "property": "refractive index and optical absorption", "method": {"name": "r²SCAN+rVV10 by independent particles, moved to HSE06's gap, without excitons, local fields, phonons or spin–orbit coupling", "program": "dft", "known_error": "In our tests on three crystals of molecules or rare-gas atoms the refractive index was 6 to 9% too high, partly because their relaxed cells are denser than the measured ones."}, "notes": ["Local fields, which are strong in a molecule or a molecular ion, would lower the index most along its bonds, and can halve the birefringence.", "The onsets rest on HSE06's gap, which is too narrow in such crystals, and leave out excitons, which lower a real edge and so take back much of that error, or reverse it. In our two tests, that gap lay 0.3 and 0.4 eV above the measured edge of absorption.", "Coordinates of k are in the reciprocal axes of the conventional cell."], "caution": "Some of these results are doubtful; see the notes after them.", "structure": {"cell": {"a": 20.834, "b": 8.041, "c": 9.441}, "sites": [["C", "8b", 0.0327, 0.1206, 0], ["C", "8b", 0.0327, 0.3557, 0.4885], ["C", "8b", 0.0712, 0.1202, 0.1201], ["C", "8b", 0.071, 0.462, 0.4091], ["C", "8b", 0.1081, 0.118, 0.2212], ["C", "8b", 0.1077, 0.4494, 0.8413], ["C", "8b", 0.1492, 0.1123, 0.3299], ["C", "8b", 0.149, 0.3512, 0.7721], ["C", "8b", 0.1884, 0.2621, 0.7127], ["C", "8b", 0.188, 0.1043, 0.427], ["C", "8b", 0.2364, 0.1606, 0.6581], ["C", "8b", 0.2361, 0.0876, 0.5279], ["H", "8b", 0.0572, 0.1193, 0.8984], ["H", "8b", 0.0575, 0.266, 0.5551], ["H", "8b", 0.2225, 0.3619, 0.2263], ["H", "8b", 0.2229, 0.4895, -0.0003]], "relaxed_in": "r²SCAN+rVV10", "starting_structure": "a measured one from the Crystallography Open Database"}, "values": {"refractive_index_at_long_wavelengths": 2.54, "electronic_permittivity": 6.44, "refractive_index_at_589_nm": 3.43, "refractive_index_at_589_nm_by_polarisation": {"along a": 3.91, "along b": 2.35, "along c": 3.82}, "birefringence_at_long_wavelengths": 0.845, "birefringence_at_589_nm": 1.562, "abbe_number": null, "onset_of_direct_absorption_at_1_per_μm_eV": 1.74, "onset_above_band_gap_eV": 0.09, "onset_of_direct_absorption_at_10_per_μm_eV": 2.35, "direct_absorption_at_589_nm_per_μm": 0.13, "efficiency_of_an_ideal_solar_cell_0.5_μm_thick_by_direct_absorption_percent": 18.1}, "ground_state": {"method": "r²SCAN+rVV10", "program": "dft", "energy_above_hull_meV_per_atom": 692, "magnetic_order": "none"}, "notes_on_the_results": {"notes": ["Every transition is moved up by 0.52 eV, which makes the least direct gap 1.66 eV, as in HSE06. That is also its band gap, to within 0.02 eV.", "The transition across r²SCAN+rVV10's least direct gap, at a point near k = (0, 0.57, 0.35), is weak: its Kane energy 2|p|²/m is 0.01 eV, as a mean over polarisations (0.04 along a, 0.00 along b and 0.00 along c). The first transition at that point whose mean Kane energy is 1 eV or more lies 0.79 eV higher.", "Some polarisation reaches 1 per μm at 1.68 eV, but from 1.94 to 2.29 eV none does, and only at 2.36 eV do they all. By axis, it is first reached at 1.68 eV along a, 2.36 eV along b and 2.30 eV along c. In between, the strongest absorption falls back to 0.00 per μm, at 2.24 eV.", "Up to 9 eV, the mean ε₂, smoothed by 0.1 eV, has 6 peaks, of which the lowest in energy and the most prominent are 0.32 at 1.8 eV, 27 at 2.7 eV, 5.1 at 4.3 eV and 6.4 at 5.0 eV.", "Light of 589 nm lies above the direct gap, so the index there is the real part of a complex one, which we haven't tested and which can change fast with the wavelength. The mean index rises by 2.0702 from 656 to 486 nm, for an Abbe number of 1.2, which doesn't count, since the crystal absorbs at or near those wavelengths.", "Sunlight (AM1.5G) offers 24.2 mA/cm² above the band gap of 1.65 eV, of which a film 500 nm thick on a mirror, with no reflection at its front, absorbs 14.7. With only the radiative loss of a perfect absorber with that gap, a film's efficiency would be 18.1%.", "A weaker band lies below the main absorption, and the onset at 1 per μm may be either's.", "The remaining notes are on the crystal's structure and ground state.", "Another structure of this formula, one from the Materials Project in space group P2_1/m, whose strongest bonds, judged by their lengths, form chains, lies 563 meV per atom below the crystal.", "In our tests on crystals of molecules, so narrow a gap in r²SCAN+rVV10 was typically 25 to 40% narrower than HSE06's, which may itself be too narrow."]}, "run_times": {"this_property": ["HSE06 single point with band energies (64 atoms, 15 k-points, bands at 8 k-points): 64 s on 32 vCPUs (Intel Xeon).", "r²SCAN+rVV10 single point with independent-particle optics (64 atoms, 24 k-points, 12-point k-mesh for the optics, 280 bands, k·p interpolation between the k-points): 58 s on 16 vCPUs (Intel Xeon).", "r²SCAN+rVV10 single point with independent-particle optics (64 atoms, 24 k-points, 1 k-point for the optics, 79 empty bands): 33 s on 16 vCPUs (AMD EPYC).", "Together these used 58 vCPU-minutes."]}}